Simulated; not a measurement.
{"formula": "ScZr3Zn4", "space_group": "P4/mmm", "property": "optical response and colour of a metal", "method": {"name": "r²SCAN", "program": "dft", "known_error": "In our tests on 21 metals, its reflectance near 633 nm missed the measured one by 4 percentage points in the median, but by 19 to 28 in copper, TiN and AuAl₂, and in an earlier test by 38 in VN."}, "notes": ["The spectrum is that of independent particles, without local fields or spin–orbit coupling. The free electrons' damping isn't calculated, but taken as 0.1 eV. The transitions between bands are smeared by 0.1 eV, and their lifetimes, which would smooth peaks and dips, are left out.", "A reflectance is a flat surface's at normal incidence, and the colour is that of its mirror reflection in daylight. They and ε are means over polarisations. The film is free-standing and has that mean ε, and the sunlight is AM1.5G. The sphere is far smaller than the wavelength, and a value for a range is a mean over photon energy. The dip is the lowest clear local minimum from 390 to 750 nm, and its place is only rough.", "The lowest plasmon is taken as the first energy at which ε₁ rises through zero with an ε₂ under 2, or under 5 if that zero is sharp. The strongest peak of energy loss can lie far higher. Over 8 eV ε₁ often grazes zero, so the plasmon can be many eV wide, and another zero could have counted. Its energy hasn't been tested against measurement."], "structure": {"cell": {"a": 3.313, "c": 13.377}, "sites": [["Sc", "1a", 0, 0, 0], ["Zr", "1b", 0, 0, 0.5], ["Zr", "2g", 0, 0, 0.2501], ["Zn", "2h", 0.5, 0.5, 0.1225], ["Zn", "2h", 0.5, 0.5, 0.3752]], "relaxed_in": "r²SCAN", "starting_structure": "a calculated one from the Alexandria database"}, "values": {"unscreened_plasma_energy_of_free_electrons_eV": 2.61, "least_unscreened_plasma_energy_over_polarisations_eV": 2.29, "polarisation_of_plasmon_and_onset": "across c", "lowest_plasmon_eV": 14.8, "interband_onset_eV": null, "reflectance_percent": {"450 nm": 49, "550 nm": 55, "633 nm": 54, "650 nm": 53}, "permittivity_at_633_nm": {"ε1": 6.3, "ε2": 24}, "dip_in_reflectance": {"wavelength_nm": 440, "reflectance_percent": 49}, "interband_ε2": {"0.5 eV": 28, "0.75 eV": 34, "1 eV": 30, "1.25 eV": 21, "1.5 eV": 24, "2 eV": 24, "3 eV": 17, "5 eV": 6.1}, "colour_CIELAB": {"L*": 79, "a*": -3, "b*": 4, "C*": 5}, "sunlight_absorbed_by_an_opaque_piece_percent": 46, "daylight_through_a_10_nm_film_percent": 19, "width_of_hyperbolic_range_eV": 0.0, "absorption_of_a_small_sphere_in_water_um2_per_um3": {"400 to 700 nm": 13, "700 to 1350 nm": 4.7}, "mean_interband_ε2_from_800_to_2500_nm": 28}, "ground_state": {"method": "r²SCAN", "program": "dft", "energy_above_hull_meV_per_atom": 6, "magnetic_order": "none"}, "notes_on_the_results": {"notes": ["The free electrons' plasma energy is 2.61 eV (2.8 across c and 2.3 along c). The plasmon is given for light polarised across c, where the crystal conducts best. That polarisation's ε₁ first rises through zero at 0.47 eV, but with an ε₂ of 34 that is too damped to count as a plasmon. The lowest zero that is sharp, or has little loss, is the plasmon at 14.80 eV.", "Up to 8 eV, the mean ε₂ of the transitions between bands has a local peak of 11 at 7.1 eV. For light polarised across c, the ε₂ of the transitions between bands is already over 1 at 0.3 eV, the lowest energy that is looked at, so no onset is given. A clear window, in which it stays under 1 just above the plasmon, is looked for only where the plasmon lies under 5 eV.", "The absorption of a small sphere of it in water has no strong, clear peak between 0.5 and 5 eV, but rises to 76 μm² per μm³ by 5 eV. The sphere's plasmon needs ε₁ near −3.5 and a small ε₂.", "From 6.82 eV to 7.05 eV, ε₁ is negative for one polarisation and positive for another, and that is the widest of several such stretches. But to count as hyperbolic it has to be larger in size than ε₂ in both, and no such range is 0.05 eV wide. Within that stretch it comes nearest at 7.02 eV, where ε is 0.53 + 10i across c and −0.53 + 9.9i along c."]}, "run_times": {"this_property": ["r²SCAN single point with independent-particle optics (8 atoms, 392 k-points, 113 bands, k·p interpolation between the k-points): 65 s on 4 vCPUs (AMD EPYC)."]}}